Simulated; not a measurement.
{"formula": "FeRhPd2", "space_group": "P4mm", "property": "Bader charges", "method": {"name": "r²SCAN, with Bader's analysis of the density", "program": "our DFT code", "known_error": "In our tests on over 100 crystals, our DFT code's and VASP's mean charges of an element differed by 0.01 e in the median, and by about 0.3 e at most, in perchlorates, where our DFT code's match a calculation with all the electrons."}, "notes": ["Sites are numbered by element in the order of the structure's list, and are given only where an element's atoms differ by 0.05 e or more.", "A Bader charge is not an oxidation state: in a salt it's usually smaller, and in an alloy it also counts how the atoms share the space.", "Our own script averages the atoms' charges, and gives any maximum of the density on a bond between two like atoms of a non-metal or metalloid to those atoms.", "Electrons between the atoms, as in an electride, count as an atom's unless the density has a maximum there.", "The remaining notes are on the crystal's structure and ground state.", "r²SCAN puts the magnetic metals Cr, Fe and Co too low in energy beside many of their compounds, so one that has been made can seem unstable, most of all where that element is among its competing phases.", "r²SCAN can give a metal moments that are too large, or that the real one lacks, and can choose the wrong order."], "caution": "The crystal's structure or ground state is in some doubt; see the notes after the results.", "values": {"mean_charges_e": {"Fe": 0.73, "Rh": -0.32, "Pd": -0.2}, "charges_of_unlike_sites_e": {"Pd1": -0.09, "Pd2": -0.32}, "mean_basin_volumes_Å3": {"Fe": 10.1, "Rh": 15.5, "Pd": 15.7}}, "structure": {"cell": {"a": 2.806, "c": 7.24}, "sites": [["Fe", "1a", 0, 0, 0], ["Rh", "1b", 0.5, 0.5, 0.2194], ["Pd", "1a", 0, 0, 0.4884], ["Pd", "1b", 0.5, 0.5, 0.7634]], "relaxed_in": "r²SCAN", "starting_structure": "a calculated one from the Alexandria database"}, "ground_state": {"method": "r²SCAN", "program": "our DFT code", "energy_above_hull_meV_per_atom": 58, "magnetic_order": "ferromagnetic"}, "notes_on_the_results": {"notes": ["The remaining notes are on the crystal's structure and ground state.", "The ground state leaves out spin–orbit coupling, which is strong on Rh, and can change or remove the moments, and with them the order and any gap."]}, "run_times": {"this_property": ["Our DFT code, r²SCAN single point with Bader charges (4 atoms, 3,888 k-points, spin-polarised): 2.7 min on 4 vCPUs (AMD EPYC)."]}}